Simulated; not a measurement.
{"formula": "Ir5Al", "space_group": "Cmmm", "property": "optical response and colour of a metal", "method": {"name": "r²SCAN", "program": "dft", "known_error": "In our tests on 21 metals, its reflectance near 633 nm missed the measured one by 4 percentage points in the median, but by 19 to 28 in copper, TiN and AuAl₂, and in an earlier test by 38 in VN."}, "notes": ["The spectrum is that of independent particles, without local fields or spin–orbit coupling. The free electrons' damping isn't calculated, but taken as 0.1 eV. The transitions between bands are smeared by 0.1 eV, and their lifetimes, which would smooth peaks and dips, are left out.", "A reflectance is a flat surface's at normal incidence, and the colour is that of its mirror reflection in daylight. They and ε are means over polarisations. The film is free-standing and has that mean ε, and the sunlight is AM1.5G. The sphere is far smaller than the wavelength, and a value for a range is a mean over photon energy.", "The lowest plasmon is taken as the first energy at which ε₁ rises through zero with an ε₂ under 2, or under 5 if that zero is sharp."], "structure": {"cell": {"a": 3.843, "b": 11.608, "c": 3.8}, "sites": [["Ir", "2a", 0, 0, 0], ["Ir", "4i", 0, 0.3343, 0], ["Ir", "4j", 0, 0.1701, 0.5], ["Al", "2c", 0.5, 0, 0.5]], "relaxed_in": "r²SCAN", "starting_structure": "a calculated one from the Alexandria database"}, "values": {"unscreened_plasma_energy_of_free_electrons_eV": 4.59, "least_unscreened_plasma_energy_over_polarisations_eV": 3.53, "polarisation_of_plasmon_and_onset": "along a", "lowest_plasmon_eV": null, "interband_onset_eV": null, "reflectance_percent": {"450 nm": 64, "550 nm": 66, "633 nm": 68, "650 nm": 68}, "permittivity_at_633_nm": {"ε1": -8.8, "ε2": 41}, "interband_ε2": {"0.5 eV": 92, "0.75 eV": 72, "1 eV": 63, "1.25 eV": 56, "1.5 eV": 50, "2 eV": 39, "3 eV": 22, "5 eV": 8.6}, "plasmonic_quality_−ε1/ε2_at_633_nm": 0.22, "colour_CIELAB": {"L*": 85, "a*": 0, "b*": 2, "C*": 2}, "sunlight_absorbed_by_an_opaque_piece_percent": 31, "daylight_through_a_10_nm_film_percent": 11, "width_of_hyperbolic_range_eV": 0.0, "absorption_of_a_small_sphere_in_water_um2_per_um3": {"400 to 700 nm": 8.8, "700 to 1350 nm": 2.7}, "mean_interband_ε2_from_800_to_2500_nm": 63}, "ground_state": {"method": "r²SCAN", "program": "dft", "energy_above_hull_meV_per_atom": 84, "magnetic_order": "none"}, "notes_on_the_results": {"notes": ["The free electrons' plasma energy is 4.59 eV (5.1 along a, 3.5 along b and 4.9 along c). The plasmon is given for light polarised along a, where the crystal conducts best. That polarisation's ε₁ first rises through zero at 7.15 eV, but with an ε₂ of 4.8 that is too damped to count as a plasmon. With such a loss a zero counts only if its width is under a fifth of its energy, and this one's width is 4.24 eV. That polarisation has no plasmon up to 24 eV.", "For light polarised along a, the ε₂ of the transitions between bands is already over 1 at 0.3 eV, the lowest energy that is looked at, so no onset is given.", "At 633 nm, depending on the polarisation, it reflects 70% along a, 68% along b and 66% along c, a contrast of 3 points by the unrounded values.", "The absorption of a small sphere of it in water has no strong, clear peak between 0.5 and 5 eV, but rises to 57 μm² per μm³ by 5 eV. The sphere's plasmon needs ε₁ near −3.5 and a small ε₂.", "From 0.51 eV to 1.53 eV, ε₁ is negative for one polarisation and positive for another, and that is the widest of several such stretches. But to count as hyperbolic it has to be larger in size than ε₂ in both, and no such range is 0.05 eV wide. Within that stretch it comes nearest at 0.68 eV, where ε is −52 + 88i along a, 19 + 75i along b and −26 + 84i along c."]}, "run_times": {"this_property": ["r²SCAN single point with independent-particle optics (6 atoms, 672 k-points, 336-point k-mesh for the optics, 98 bands, k·p interpolation between the k-points): 74 s on 4 vCPUs (Intel Xeon)."]}}